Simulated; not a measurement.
{"formula": "ScMn6Si6", "space_group": "P6/mmm", "property": "magnetic moments under pressure", "method": {"name": "r²SCAN, from cells of slightly less and more volume with the shape and atoms relaxed, at 0 K", "program": "dft", "known_error": "In our tests of r²SCAN on three strongly magnetic metals, the net moment's fall with pressure was within 12% of the measured one in two of them, but three times too small in YFe₂, and in 29 crystals whose d ln m/d ln V was 1 or more, another meta-GGA found no magnetic order in half, and typically differed by a factor of two in the rest."}, "notes": ["r²SCAN can give V, Cr or Mn moments that are too large, or that the real metal lacks, and may then make it far too soft. In one test, on ten metals in which a third or more of the atoms were of those elements and had at least 1 μB, three bulk moduli were 24 to 43% below the measured ones, and the rest within 18%.", "The remaining notes are on the crystal's structure and ground state.", "r²SCAN can give a metal moments that are too large, or that the real one lacks, and can choose the wrong order."], "values": {"log_moment_slope_with_log_volume": 1.08, "hydrostatic_bulk_modulus_GPa": 163}, "structure": {"cell": {"a": 4.992, "c": 7.818}, "sites": [["Sc", "1a", 0, 0, 0], ["Mn", "6i", 0.5, 0, 0.2502], ["Si", "2c", "1/3", "2/3", 0], ["Si", "2d", "1/3", "2/3", 0.5], ["Si", "2e", 0, 0, 0.3452]], "relaxed_in": "r²SCAN", "starting_structure": "a calculated one, made by putting other elements into a structure from the Materials Project or the Crystallography Open Database and relaxing it with the learned potential PET-OMat"}, "ground_state": {"method": "r²SCAN", "program": "dft", "energy_above_hull_meV_per_atom": 2, "magnetic_order": "antiferromagnetic"}, "notes_on_the_results": {"notes": ["With 2% less and more volume (steps of 0.02 in ln V), and the shape and atoms relaxed, in the same magnetic order, the pressure changes by +3.41 and −3.11 GPa, which is a bulk modulus of 163 GPa. Each 1% of volume changes a by 0.36% and c by 0.28%.", "The integral of the spin density's size, which is 1.17 μB per atom, changes by −2.17% when squeezed and by +2.17% when stretched, so d ln m/d ln V is 1.08."]}, "run_times": {"this_property": ["r²SCAN relaxation in a fixed cell, 5 runs (26 atoms, 400 k-points, spin-polarised): from 22 s (1 step) to 63 s (3 steps) on 16 vCPUs (AMD EPYC), summing to 3.6 min."]}}